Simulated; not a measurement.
{"formula": "Ni2RuRh2", "space_group": "P-3m1", "property": "magnetocrystalline anisotropy and orbital moments", "method": {"name": "r²SCAN with spin–orbit coupling, in the projected form, by second variation, summed by tetrahedra", "program": "dft", "known_error": "On 20 ferromagnetic metals in our tests, given their measured structures and orders, it had the measured easy direction for 16 and the anisotropy constant within a factor of two for 10, but another order can reverse its sign. r²SCAN has no unique form for spins that can tilt. On 60 random magnets with small cells, in the DFT code but with smearing, older PAW data and coarser k-meshes, the spin–orbit part in its multicollinear form, which we trust less, differed from the projected form's by a median of 21%, and had the other sign for 6. In the projected form, second variation came within 10% of self-consistent runs for 56 of the 58 of those that had both."}, "notes": ["The anisotropy is for 0 K, and includes the dipolar energy. We haven't tested the orbital moments against measurements.", "The remaining notes are on the crystal's structure and ground state.", "r²SCAN can give a metal moments that are too large, or that the real one lacks, and can choose the wrong order."], "values": {"anisotropy_constant_MJ_per_m3": -0.15, "anisotropy_energy_meV_per_magnetic_atom": -0.03, "easy_plane_at_right_angles_to": "c", "direction_is_clear_of_the_k_point_error": false, "orbital_moments_μB": {"spins along c": {"Ni": 0.065, "Rh": 0.015}, "spins along a": {"Ni": 0.066, "Rh": 0.019}}}, "structure": {"cell": {"a": 2.638, "c": 10.491}, "sites": [["Ni", "2d", "1/3", "2/3", 0.4082], ["Ru", "1a", 0, 0, 0], ["Rh", "2d", "1/3", "2/3", 0.7927]], "relaxed_in": "r²SCAN", "starting_structure": "a calculated one from the Alexandria database"}, "ground_state": {"method": "r²SCAN", "program": "dft", "energy_above_hull_meV_per_atom": 98, "magnetic_order": "antiferromagnetic"}, "notes_on_the_results": {"notes": ["In the calculated order, spins are parallel out to 8.29 Å, and opposed in 1/3 of the Ni–Ni pairs at 8.70 Å and in all at 9.09 Å. The real crystal's pattern can be another.", "Spin–orbit coupling is added to the collinear state by second variation. In r²SCAN the spin moments within atomic spheres are Ni ±0.87, Rh ±0.30 μB.", "The spins come out lying in the plane at right angles to c. Along c they cost 0.0302 meV per magnetic atom more, so K = −0.153 MJ/m³, to within about 0.079 from the k-points and how they are summed. K is too near its error, so which direction is easier isn't settled.", "In meV per magnetic atom, the energy along a less that along c is made of −0.042 from spin–orbit coupling in second variation with smearing, +0.031 from removing the smearing and −0.019 from the dipolar fields between the atoms (without a sample's shape). Half the change in each element's spin–orbit energy is Ni −0.104, Ru +0.003, Rh +0.057. That splits what two elements cause together equally between them, and would add up to the first part if second order were exact. The shares leave out what removing the smearing adds, so they are at best a rough guide to which element causes the anisotropy.", "Orbital moments are means over a site's atoms, projected on orthogonalised (Löwdin) atomic orbitals, in second variation, and positive where parallel to the atom's spin.", "The dipolar part is summed over the spin density of the run without spin–orbit coupling. It leaves out each atom's field on itself, taking an atom to be all the points that lie nearest to it. With touching spheres as the atoms, it would be −0.0189 meV per magnetic atom, in place of −0.0191.", "In its projected form, r²SCAN sees the spin density only along the direction that is being tested, so a tilt of the spins away from that direction has no exchange field.", "The finest k-mesh has 10,584 points. The directions' energies are summed on it by tetrahedra, which have no smearing but converge more slowly with the k-mesh. The density, the spin and orbital moments and the elements' shares have a Gaussian smearing of 0.1 eV. The PAW data and the cutoff, of 528 eV, are the defaults of the DFT code."]}, "run_times": {"this_property": ["r²SCAN single point (10 atoms, 392 k-points, spin-polarised): 43 s on 4 vCPUs (Intel Xeon).", "NumPy and SciPy, dipolar sum over the spin density: 5 s on 4 vCPUs (Intel Xeon).", "r²SCAN single point with force-theorem magnetic anisotropy, continued from the converged state, 3 runs (10 atoms, 392 k-points, spin-polarised): from 2.4 min to 14 min (10,584-point k-mesh for the non-self-consistent bands) on 4 vCPUs (Intel Xeon), summing to 22 min.", "Together these used 93 vCPU-minutes."]}}